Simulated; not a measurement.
{"formula": "C5H8N2O3", "space_group": "P2_1", "property": "effective masses", "method": {"name": "r²SCAN+rVV10 without spin–orbit coupling or phonons, as the bare bands' conductivity masses, averaged over each edge's carriers at 300 K", "program": "The DFT code and BoltzTraP2 26.3.1"}, "notes": ["A carrier's mass is the harmonic mean over directions.", "The distance to the next band is the least at one k-point, among the states within 0.1 eV of the edge.", "Coordinates of k are in the reciprocal axes of the conventional cell.", "The remaining notes are on the crystal's structure and ground state.", "In a crystal of molecules, the gap in r²SCAN+rVV10 was typically 35 to 45% narrower than by G₀W₀ in our tests."], "caution": "Some of these results are doubtful; see the notes after them.", "structure": {"cell": {"a": 4.855, "b": 6.424, "c": 9.375, "beta": 89.52}, "sites": [["C", "2a", -0.0126, 0, 0.2569], ["C", "2a", 0.1074, 0.8773, 0.752], ["C", "2a", 0.1346, 0.92, 0.123], ["C", "2a", 0.1529, 0.4152, 0.3282], ["C", "2a", 0.1999, 0.0394, 0.3712], ["H", "2a", -0.0196, 0.8863, 0.0417], ["H", "2a", 0.146, 0.3742, 0.7048], ["H", "2a", 0.1192, 0.5453, 0.4009], ["H", "2a", 0.2413, 0.7751, 0.1497], ["H", "2a", 0.3098, 0.4682, 0.2515], ["H", "2a", 0.3581, 0.6537, 0.8311], ["H", "2a", 0.3255, 0.0638, 0.9688], ["H", "2a", 0.4081, 0.2655, 0.476], ["O", "2a", 0.2425, 0.0291, 0.7957], ["O", "2a", 0.3161, 0.8884, 0.4264], ["O", "2a", 0.3237, 0.0736, 0.0736], ["N", "2a", 0.1816, 0.6807, 0.7745], ["N", "2a", 0.2525, 0.236, 0.4059]], "relaxed_in": "r²SCAN+rVV10", "starting_structure": "a measured one from the Crystallography Open Database"}, "values": {"electron_mass_mₑ": 4.3, "electron_masses_by_direction_mₑ": {"at 10° from c": 3.1, "along b": 3.8, "at 10° from the normal to the bc plane": 9.4}, "electron_density_of_states_mass_mₑ": 5.8, "effective_density_of_conduction_states_at_300_K_per_cm3": 3.5e+20, "conduction_bottom_at": "near k = (0.15, 0, −0.04)", "distance_to_the_next_conduction_band_eV": 0.26, "hole_mass_mₑ": 6.0, "hole_masses_by_direction_mₑ": {"along b": 4.1, "at 16° from [10−1]": 5.6, "at 19° from [101]": 12}, "hole_density_of_states_mass_mₑ": 5.9, "effective_density_of_valence_states_at_300_K_per_cm3": 3.6e+20, "valence_top_at": "Γ", "distance_to_the_next_valence_band_eV": 0.01}, "ground_state": {"method": "r²SCAN+rVV10", "program": "dft", "energy_above_hull_meV_per_atom": 165, "magnetic_order": "none"}, "notes_on_the_results": {"notes": ["The conduction band comes within 0.02 eV of its bottom at Γ too.", "HSE06 puts the valence top near k = (0.13, 0, −0.03), so the holes' masses may differ from these.", "The remaining notes are on the crystal's structure and ground state.", "Its volume ends 6% smaller than in the measured structure from which it began. The calculation leaves out thermal and zero-point expansion.", "Another structure of this formula, a measured one (COD 2008677) in space group P2_1/c, made of separate C₅H₆O₂N₂ and H₂O groups, lies 29 meV per atom below the crystal."], "on_the_method": {"known_error": "We have no test on crystals of molecules or on bands as narrow as its electrons' and holes', whose masses depend strongly on the functional, and whose real carriers often hop as small polarons."}}, "run_times": {"this_property": ["r²SCAN+rVV10 single point with band energies, 6 runs (36 atoms, 36 k-points): from 6 s (bands at 1 k-point) to 33 s (bands at 320 k-points) on 16 vCPUs (AMD EPYC), summing to 2.0 min.", "BoltzTraP2, band interpolation and Boltzmann transport (36 atoms, 7 bands, 458 irreducible k-points): 6 s on 4 vCPUs (AMD EPYC).", "Together these used 33 vCPU-minutes."]}}